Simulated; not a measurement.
{"step": "HCOOH* → HCO* + OH*", "covered_by": "PF3*, 3 in the cell, or 3.0 a nm²", "face": "Rh(111)", "about": "Part of a network of reactions for the thermal atomic layer deposition of Rh on itself. The slab was cut from the crystal at rev-vdW-DF2's lattice (a = 3.811 Å), and is 6.6 Å thick, with its lowest 50% of atoms held. In rev-vdW-DF2's tests of this slab with Cl, CO and an adatom, a finer k-mesh than the energies' moved an energy of adsorption by up to 0.01 eV (0.6%), a wider cell (where the site was the same) by 0.04 eV (2.1%), and more held layers by 0.06 eV (3.0%), where the percentages are of those energies' mean size. The clean slab has no moment in rev-vdW-DF2, but r²SCAN+rVV10 has a magnetic state that is 3 meV an atom lower, which isn't used.", "method": "Plane-wave PAW DFT in our DFT code. rev-vdW-DF2 made the structures and vibrations, from starts that learned potentials proposed, and r²SCAN+rVV10, optB88-vdW and RPBE are single points on those structures. optB88-vdW is close kin to rev-vdW-DF2, so their agreement shows little. RPBE has no dispersion, so it binds large fragments too weakly, to the slab and to each other. A star marks what is adsorbed. Energies are electronic, with no zero-point energy unless they say so. PET-MAD ran with D3 dispersion. The slab is Rh64, with its lowest 32 atoms held, in a cell of 1.01 nm² by 22.5 Å, with a dipole correction. Its k-mesh is 2×2 shifted for structures and 3×3 shifted for energies, which are extrapolated from a Gaussian smearing of 0.2 eV. Each energy had a search for lower electronic states. rev-vdW-DF2's also tested for a magnet, and the other methods have spin only where it found one. In a bond or a structure the slab's atoms are marked (s) and the layer's (l), and z is from the slab's highest atom under the layer alone. Atoms count as bonded within 1.22 times the sum of their covalent radii plus 0.1 Å, and hollows of different stacking aren't told apart. Wavenumbers are with the slab held still, so by the reduced mass the stretch of a bond to one of its atoms is too low, by up to about half where that atom is much the lighter. The layer is held still too, so the stretch of a heavy atom's bond to one of its light atoms can be several times too low. The layer's copies are spectators, and whatever the equation names is added to them. Every structure has that same count, which stay whole on the slab but are arranged anew, and its energy is taken against the layer alone, as its own search arranged it, which needn't be the lowest way. What is added can squeeze the spectators into the rest of a small cell, which can cost more than on a wide face at this coverage. Only a metal atom that is added, bare or in a complex, may bond to spectators, and not if one of its ligands is their like. Any other bond to one counts as another species, and so as another step. Whether such a layer would form, or last at a process's temperature, isn't tested here. Each reactant and product is at its lowest found, in a cell of its own with the whole layer.", "the_layer_alone_in_rev-vdW-DF2": {"copies_by_their_bonds": {"P to 1 Rh": 3}}, "search": "The learned potential PET-MAD began 18 scans and 40 guesses with the bonds half made, tried tops in 64 further arrangements of the spectators, and refined the lowest. DFT tried 3 of its lowest paths, and a lower one may exist. Moves between sites, of the spectators too, are taken to be faster than the step.", "known_errors": ["Against 15 barriers of small molecules on Ru, Rh, Ir and NiAl, derived from measurements (three are those of functionals that match molecular beams, one of them RPBE), the mean absolute error was 0.41 eV (46% of the mean size) in rev-vdW-DF2, 0.50 (55%) in r²SCAN+rVV10, 0.35 (39%) in optB88-vdW and 0.16 (18%) in RPBE. On average rev-vdW-DF2 put the 7 from the gas 0.56 eV (77%) too low, the 5 splittings on the surface 0.29 eV (31%) too low and the 3 recombinations 0.28 eV (22%) too high. In rev-vdW-DF2, 29 differences between them of over 0.2 eV (0.87 on average) were 58% off, and 86% had the right sign. So rev-vdW-DF2 missed our pass mark (0.2 eV and 25%, with differences under 50% off and 85% right in sign). RPBE met it. Trends between faces are barely tested. No measured case had a halogen, a precursor or a large ligand, or was on Mo or a silicide.", "That check is of clean faces. Among spectators only two values were checked, water's binding among O on Ru and CO's barrier to burning among O on Rh (with 0.44 of a layer, against the measured 0.5), and the mean absolute error was 0.18 eV (20% of the mean size) in rev-vdW-DF2, 0.33 (37%) in r²SCAN+rVV10, 0.18 (21%) in optB88-vdW and 0.27 (30%) in RPBE. These are too few for a pass.", "A lower arrangement may exist. A fragment that is no step's reactant has seldom had such a start.", "Of 161 random states and tops on covered faces, a search twice as long from another seed found one lower by over 0.1 eV for 29 (18%), by 1.12 eV at most, and only a higher one for 25. It found one for 1 of the 2 that had none.", "In 14 random cases with no spin in the narrower cells, VASP's r²SCAN+rVV10 gave the saddles' heights over their two ends within 0.008 eV of this program's on average (1.0% of their mean size), and 0.04 eV at worst."], "outcome": "The top is a saddle that was converged on DFT's forces, with a negative curvature along its mode. DFT relaxations from its two sides gave the structures before and after it. Those could stop at 0.05 eV/Å, so either may be a shelf and no true minimum.", "top_above_the_reactants_eV": {"covered": {"rev-vdW-DF2": 0.6, "r²SCAN+rVV10": 0.51, "optB88-vdW": 0.59, "RPBE": 0.92, "range": "0.41 eV, 63% of their mean size (0.09 eV without RPBE)"}}, "top_above_the_free_molecule_eV": {"covered": {"rev-vdW-DF2": -0.21, "r²SCAN+rVV10": -0.51, "optB88-vdW": -0.3, "RPBE": 0.9, "range": "1.41 eV, 294% of their mean size (0.30 eV without RPBE)", "signs": "differ, but only by RPBE's"}, "clean": {"rev-vdW-DF2": -0.22, "r²SCAN+rVV10": -0.48, "optB88-vdW": -0.27, "RPBE": 0.71}}, "top_above_the_products_eV": {"covered": {"rev-vdW-DF2": 0.59, "r²SCAN+rVV10": 0.68, "optB88-vdW": 0.53, "RPBE": 0.49, "range": "0.19 eV, 33% of their mean size (0.15 eV without RPBE)"}, "clean": {"rev-vdW-DF2": 0.56, "r²SCAN+rVV10": 0.67, "optB88-vdW": 0.5, "RPBE": 0.4}}, "reaction_energy_eV": {"covered": {"rev-vdW-DF2": 0.01, "r²SCAN+rVV10": -0.16, "optB88-vdW": 0.06, "RPBE": 0.43, "range": "0.59 eV, 358% of their mean size (0.22 eV without RPBE)", "signs": "differ"}}, "rise_of_the_top_from_the_clean_face_eV": {"rev-vdW-DF2": 0.01, "r²SCAN+rVV10": -0.02, "optB88-vdW": -0.03, "RPBE": 0.19, "range": "0.22 eV, of values near zero (0.04 eV without RPBE)", "signs": "too near zero to tell"}, "rates": {"about": "By transition-state theory, at kT/h over the highest in free energy of the top and the two sides, with no tunnelling, diffusion or count of equivalent paths. Where two fragments meet, a constant is per site, and is to be multiplied by both coverages. The adsorbate's atoms vibrate harmonically on a rigid slab, with imaginary modes and those under 50 cm⁻¹ raised to that, which understates the entropy of what is loosely bound. They leave out the layer's own vibrations and the entropy of its arrangements.", "°C": [200, 300, 400], "forward": {"rev-vdW-DF2_zero_point_change_to_the_top_eV": -0.06, "rev-vdW-DF2_prefactor_over_the_top_at_300_°C_per_s": "8.0e+11", "log10_rate_constant_per_s": {"rev-vdW-DF2": [6.1, 7.2, 7.9], "r²SCAN+rVV10": [7.1, 8.0, 8.6], "optB88-vdW": [6.3, 7.3, 8.0], "RPBE": [2.7, 4.4, 5.5], "range": [4.4, 3.6, 3.1], "range_without_RPBE": [1.0, 0.8, 0.7]}}, "backward": {"rev-vdW-DF2_zero_point_change_to_the_top_eV": 0.04, "rev-vdW-DF2_prefactor_over_the_top_at_300_°C_per_s": "5.0e+12", "log10_rate_constant_per_s": {"rev-vdW-DF2": [6.0, 7.2, 8.0], "r²SCAN+rVV10": [5.1, 6.4, 7.4], "optB88-vdW": [6.7, 7.7, 8.5], "RPBE": [7.1, 8.1, 8.7], "range": [2.0, 1.7, 1.3], "range_without_RPBE": [1.6, 1.3, 1.1]}}, "from_the_gas": {"about": "Of an ideal gas that is trapped at every collision, and then either leaves or takes this step, on 15 sites a nm². It assumes a free way to where the path begins, which may be a ready hole in the layer, so the real chance may be orders of magnitude lower.", "collisions_per_site_and_s_at_10_Pa": [12000.0, 11000.0, 10000.0], "log10_chance_per_collision_if_the_way_in_is_free": {"rev-vdW-DF2": [-2.3, -2.6, -2.8], "r²SCAN+rVV10": [0.0, -0.3, -0.7], "optB88-vdW": [-1.3, -1.8, -2.1], "RPBE": [-14.0, -12.3, -11.1], "range": [14.0, 12.0, 10.4], "range_without_RPBE": [2.3, 2.3, 2.1]}}}, "in_rev-vdW-DF2": {"apart": {"HCOOH*": "O to 1 Rh", "HCO*": "C to 2 Rh; O to 1 Rh", "OH*": "O to 3 Rh"}, "along_the_path": {"before": {"eV_against_the_top_on_the_structures_mesh": -0.29, "parting_C2–O4_Å": 1.48, "bonded": "O to 1 Rh (×2); C to 1 Rh"}, "top": {"eV_against_the_top_on_the_structures_mesh": 0.0, "parting_C2–O4_Å": 2.06, "bonded": "O to 1 Rh (×2); C to 1 Rh"}, "after": {"eV_against_the_top_on_the_structures_mesh": -0.11, "parting_C2–O4_Å": 2.94, "bonded": "O to 1 Rh (×2); C to 1 Rh"}}, "at_the_top": {"bonds_to_the_slab_Å": {"O1–Rh(s)": [2.14], "C2–Rh(s)": [1.99], "O4–Rh(s)": [2.04]}, "own_bonds_Å": {"O1–C2": 1.26, "C2–H3": 1.11, "O4–H5": 0.98}, "bader_charge_e": -0.55, "bader_charges_e": {"O1": -1.05, "C2": 0.78, "H3": 0.11, "O4": -0.94, "H5": 0.55}, "work_function_eV": {"the_layer_alone": 5.61, "with_it": 5.45}, "wavenumbers_cm-1": "236i 110 151 203 335 368 419 534 643 796 843 1137 1354 2928 3584", "to_the_nearest_spectators_Å": ["H5–F(l) 2.26", "O1–P(l) 3.44", "O4–P(l) 4.47"], "structure_Å": "O1 0.00 0.00 1.91; C2 -1.21 0.33 1.77; H3 -1.89 0.30 2.65; O4 -1.06 2.38 1.88; H5 -0.20 2.41 2.35; Rh(s) 0.69 0.20 -0.11; Rh(s) -2.00 0.23 -0.05; Rh(s) -0.70 2.59 -0.12; F(l) 1.25 4.00 3.03; P(l) 3.43 0.23 2.13; P(l) -4.77 4.87 2.14"}}, "doubts": ["The barrier to getting through the layer from the gas has no estimate here, and may be what limits this step.", "Some of these results are doubtful; see the notes after them."], "notes_on_the_results": {"doubts": ["In rev-vdW-DF2 1 of 3 starts of HCO* on the clean face didn't stay as they were. The lowest of those became CO* + H*, 1.05 eV below the given state, which may be short-lived."]}, "run_times": ["a search for a fragment's layers with the learned potential PET-MAD (96 atoms): 1,648 s on 16 vCPUs (AMD EPYC).", "anneals by molecular dynamics, and relaxations with a learned potential, and not DFT (76 atoms): 96 s on one shared H100.", "relaxations with a learned potential, and not DFT (76 atoms): 1 s on one shared H100.", "rev-vdW-DF2 relaxation of a slab in our DFT code, 4 runs (76 atoms): 60 to 144 s each on 16 vCPUs (AMD EPYC).", "rev-vdW-DF2 single point on a slab in our DFT code, with a search for lower electronic states, 3 runs (76 to 81 atoms): 48 to 414 s each on 16 vCPUs (AMD EPYC, Intel Xeon).", "a search for a fragment's poses with the learned potential PET-MAD (69 atoms): 564 s on 16 vCPUs (AMD EPYC).", "a search for a step's saddles with the learned potential PET-MAD, 2 runs (69 to 81 atoms): 431 to 1,266 s each on 16 vCPUs (AMD EPYC).", "a search for a fragment's poses among spectators with the learned potential PET-MAD (81 atoms): 436 s on 16 vCPUs (Intel Xeon).", "rev-vdW-DF2 search for a saddle and its ends in our DFT code, with the learned potential PET-MAD choosing the steps (81 atoms): 679 s on 16 vCPUs (AMD EPYC).", "r²SCAN+rVV10 single point on a slab in our DFT code, with a search for lower electronic states, 2 runs (76 to 81 atoms): 117 to 322 s each on 16 vCPUs (AMD EPYC, Intel Xeon).", "optB88-vdW single point on a slab in our DFT code, with a search for lower electronic states, 2 runs (76 to 81 atoms): 39 to 136 s each on 16 vCPUs (AMD EPYC, Intel Xeon).", "RPBE single point on a slab in our DFT code, with a search for lower electronic states, 2 runs (76 to 81 atoms): 44 s each on 16 vCPUs (AMD EPYC).", "rev-vdW-DF2 force constants of an adsorbate by finite differences in our DFT code (81 atoms): 588 s on 16 vCPUs (AMD EPYC)."]}